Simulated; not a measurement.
{"material": "amorphous SiO₂/largely crystalline HfO₂ with an oxide layer of 75% B and 25% Tm", "family": "dipole layers between amorphous silica and largely crystalline hafnia", "design": {"dopant": "Tm", "codopant": "B", "share": 75}, "added_cations_1e14_per_cm2": {"B": 5.44, "Tm": 1.81}, "method": "Learned potentials made this structure. NEP89 quenched the two films, and PET-MAD relaxed them, and then, with every mass set to 25 u, melted the middle of the stack at 5000 K, held it at 3200 K for 4.5 ps, cooled it to 1400 K in 9 ps and then to 100 K, and relaxed it. r²SCAN in our DFT code at 500 eV (PAW, Γ point, dipole correction) then relaxed it for up to 12 steps, towards 0.12 eV/Å. Atoms tagged 0 stayed where the potentials put them, and those tagged 2 moved as one body. The undoped stacks' and crystalline oxides' values were calculated beforehand in our DFT code, with the same PAW files. A threshold shift is the vacuum step of a blank, which is the same stack with a layer of HfO₂, less this stack's. The learned potential is poor for open 4f shells, so it melted Lu in place of Tm, and only the DFT relaxation tells the two apart. There Tm is trivalent, with its 4f electrons held in the core, so their levels are left out of the gap.", "check_against_measurements": "This method missed its check: for six elements, differences between mean shifts were 0.32 V off, where 0.25 was allowed and predicting no change gives 0.44. That supports a large change's direction, and not its size. The other quantities are unchecked. No measured shift was compared for B. No measured shift was compared for Tm.", "limits": "There is no silicon channel, gate metal or fixed charge, and the layer was put at the interface by hand. The potentials have no explicit long-range electrostatics. PET-MAD's energies favour large dipoles more than r²SCAN's do, so it probably exaggerates differences between layers. The slab's free faces can set its gap. The melt's height is fixed by an assumed volume for each oxide, which the added thickness mostly repeats.", "note": "This is one small glass. Its step scatters from glass to glass by 0.6 to 1.2 V, depending on the layer, so only the mean of many is a prediction. A state's shares are as our DFT code divides it among the atoms, and another division would give other shares.", "caution": "Some of these results are doubtful; see the notes after them.", "zero_of_the_shifts": "The blank only adds HfO₂ to HfO₂, which should shift nothing, yet its vacuum step lies 0.26 ± 0.05 V from that of the stack with no layer, for an unknown cause. So the zero of these shifts is unsure by about that much, and those from the blank were mostly more negative than the measured ones. This layer's mean shift is negative from the blank and positive from the stack with no layer, so the calculation doesn't show which way it moves a threshold.", "threshold_shift_of_all_cells_V": {"mean": -0.228, "standard_error": 0.086, "cells": 127, "mean_from_the_stack_with_no_layer": 0.036}, "r2SCAN": {"vacuum_step_hafnia_less_silica_eV": -1.293, "slab_gap_eV": 4.463, "highest_filled_state_shares": {"Si": 0.0, "O": 0.95, "Hf": 0.05, "B": 0.0, "Tm": 0.0}, "lowest_empty_state_shares": {"Si": 0.0, "O": 0.39, "Hf": 0.61, "B": 0.0, "Tm": 0.0}, "threshold_shift_V": -0.233, "largest_force_left_eV_per_angstrom": 0.044, "dopants": {"B": {"effective_coordination_number": 2.96, "oxygen_bond_angstrom": 1.374, "share_of_its_oxygens_on_Si": 0.33, "share_of_its_oxygens_on_Hf": 0.53}, "Tm": {"effective_coordination_number": 6.24, "oxygen_bond_angstrom": 2.219, "share_of_its_oxygens_on_Si": 0.0, "share_of_its_oxygens_on_Hf": 1.0}}, "Si_O_Si_bridges": 44, "oxygens_on_one_Si": 8, "O_O_bonds": 0}, "structure_from_the_learned_potentials": {"cell_angstrom": [10.5, 10.5, 29.0], "elements": "Si Si O O Si O Si O Si Si O O O O O O Si O O Si O O Si O O O O O Si O O O O Si O O Si Si O O Si O Si Si O O Si Si O O O O O O Si O O O O O O O Si O O Si O Si Si O O Si O O O Hf Hf O Hf Hf O Hf Hf O O O O O O Hf O O O O O O O O O Hf Hf O O O Hf Hf O O O Hf O O O O Hf O Hf O O Hf Hf O Hf Hf Hf Hf O O O O O Hf O Hf O O O O O Hf O O O Hf B O O O Tm O B O O O B Tm O B O O O B B O", "tags": "10101111000111100010000110110000000110011110001110101001110001100001000111221222111212212211122122212112111212222121112212112121112222112121112211111111111111111111", "positions_angstrom": [[0.058, 4.825, 11.015], [3.743, 7.962, 6.31], [3.302, 5.373, 13.072], [6.683, 7.696, 8.205], [8.585, 5.33, 13.477], [1.28, 7.956, 9.57], [5.943, 9.5, 12.196], [2.696, 5.619, 9.3], [7.82, 4.75, 7.363], [2.595, 2.684, 7.64], [5.491, 1.182, 6.477], [6.544, 2.334, 16.515], [1.573, 4.509, 11.513], [0.749, 1.29, 13.906], [5.88, 9.782, 10.583], [7.615, 5.301, 8.882], [2.109, 6.927, 8.62], [10.08, 1.79, 8.476], [6.288, 6.725, 10.628], [6.416, 6.373, 9.09], [4.412, 10.348, 8.439], [3.906, 3.559, 7.959], [4.159, 0.345, 6.902], [7.482, 9.352, 12.634], [5.395, 7.973, 12.622], [9.396, 4.462, 7.2], [3.413, 2.739, 12.622], [4.433, 1.405, 10.69], [6.806, 7.455, 6.594], [1.114, 6.364, 7.488], [6.284, 1.548, 8.973], [2.072, 2.208, 9.076], [2.573, 7.153, 5.458], [4.028, 4.717, 9.08], [5.128, 5.672, 8.427], [10.178, 6.112, 10.104], [10.159, 7.712, 9.698], [6.64, 1.864, 7.408], [7.368, 5.939, 6.338], [10.263, 3.553, 10.092], [0.682, 0.536, 12.482], [9.65, 4.85, 12.377], [9.06, 8.944, 12.502], [9.496, 8.738, 6.666], [3.752, 9.564, 6.01], [1.523, 3.654, 6.966], [4.683, 1.757, 12.242], [0.554, 2.192, 9.71], [4.136, 4.225, 10.637], [0.493, 5.216, 5.27], [7.725, 6.575, 12.875], [6.892, 3.44, 7.131], [7.888, 0.301, 16.811], [9.544, 8.254, 8.227], [1.056, 6.641, 5.896], [9.641, 8.121, 13.791], [9.408, 8.377, 10.98], [0.743, 1.366, 11.087], [3.296, 7.754, 7.875], [2.926, 1.389, 6.749], [8.011, 1.134, 7.01], [5.1, 0.26, 12.884], [3.104, 4.224, 11.937], [10.473, 7.84, 5.713], [5.292, 7.533, 5.978], [9.605, 1.288, 6.982], [10.063, 10.273, 6.6], [5.266, 0.481, 9.659], [0.107, 3.94, 6.262], [7.954, 8.522, 6.123], [10.096, 2.412, 5.874], [6.24, 6.62, 12.226], [0.256, 9.573, 16.044], [9.186, 2.742, 15.572], [1.921, 4.116, 21.913], [8.64, 0.615, 23.294], [4.694, 0.81, 19.463], [4.639, 7.621, 21.719], [3.394, 0.617, 23.304], [6.055, 2.367, 22.194], [6.526, 5.873, 15.919], [10.41, 1.118, 15.699], [0.019, 4.246, 16.27], [9.891, 4.119, 21.708], [8.668, 2.459, 19.425], [9.89, 0.618, 21.712], [4.69, 2.371, 23.67], [0.162, 7.763, 17.995], [4.64, 0.621, 21.716], [0.807, 5.867, 22.194], [9.703, 10.412, 12.515], [3.223, 6.886, 14.854], [8.896, 4.464, 17.469], [9.889, 7.618, 21.709], [1.92, 7.619, 21.914], [5.559, 9.295, 19.776], [9.938, 2.37, 23.668], [7.498, 9.368, 23.718], [7.497, 5.863, 23.723], [7.102, 9.128, 17.897], [6.055, 9.367, 22.196], [8.54, 5.949, 19.631], [8.424, 9.382, 19.341], [2.247, 2.368, 23.73], [9.613, 7.574, 19.693], [9.641, 0.779, 19.641], [6.134, 4.774, 17.85], [2.248, 9.368, 23.729], [0.492, 9.444, 20.018], [3.392, 7.618, 23.306], [7.169, 0.617, 21.903], [4.64, 4.125, 21.719], [1.92, 0.618, 21.916], [2.903, 0.285, 18.658], [0.807, 2.367, 22.198], [3.8, 2.67, 18.9], [7.472, 4.045, 16.15], [5.842, 7.278, 17.837], [9.939, 9.364, 23.669], [8.644, 7.614, 23.295], [9.615, 4.263, 19.522], [7.496, 2.365, 23.717], [1.514, 9.392, 18.11], [4.568, 7.41, 19.586], [0.806, 9.367, 22.197], [9.953, 7.744, 15.792], [7.17, 4.117, 21.904], [2.585, 9.146, 14.503], [7.458, 4.106, 13.792], [2.605, 8.23, 16.702], [7.166, 7.615, 21.91], [3.392, 4.117, 23.305], [9.938, 5.865, 23.665], [8.643, 4.115, 23.293], [2.732, 8.049, 19.182], [0.63, 2.257, 20.113], [4.689, 5.868, 23.68], [5.914, 2.331, 20.107], [2.246, 5.868, 23.725], [5.051, 4.164, 19.498], [0.577, 6.006, 20.058], [5.828, 5.923, 20.211], [4.691, 9.37, 23.675], [6.052, 5.865, 22.202], [6.137, 6.034, 17.199], [0.787, 4.233, 18.195], [8.265, 8.035, 16.751], [2.449, 7.589, 12.709], [1.832, 2.27, 18.363], [5.97, 2.696, 12.645], [2.287, 8.878, 13.187], [1.212, 2.543, 16.266], [5.719, 5.1, 12.547], [9.153, 5.476, 14.975], [2.824, 8.104, 15.385], [1.803, 6.259, 18.193], [1.819, 9.861, 12.371], [6.785, 1.1, 16.974], [0.261, 0.703, 17.942], [3.653, 5.561, 18.965], [0.773, 6.105, 16.159], [2.996, 6.615, 13.525], [6.333, 3.955, 12.966], [5.815, 0.402, 17.757]]}, "structure_after_r2SCAN": {"cell_angstrom": [10.5, 10.5, 29.0], "elements": "Si Si O O Si O Si O Si Si O O O O O O Si O O Si O O Si O O O O O Si O O O O Si O O Si Si O O Si O Si Si O O Si Si O O O O O O Si O O O O O O O Si O O Si O Si Si O O Si O O O Hf Hf O Hf Hf O Hf Hf O O O O O O Hf O O O O O O O O O Hf Hf O O O Hf Hf O O O Hf O O O O Hf O Hf O O Hf Hf O Hf Hf Hf Hf O O O O O Hf O Hf O O O O O Hf O O O Hf B O O O Tm O B O O O B Tm O B O O O B B O", "tags": "10101111000111100010000110110000000110011110001110101001110001100001000111221222111212212211122122212112111212222121112212112121112222112121112211111111111111111111", "positions_angstrom": [[0.128, 4.876, 10.917], [3.743, 7.962, 6.31], [3.276, 5.377, 13.073], [6.683, 7.696, 8.205], [8.677, 5.484, 13.288], [1.317, 8.009, 9.539], [5.974, 9.595, 12.187], [2.689, 5.612, 9.291], [7.82, 4.75, 7.363], [2.595, 2.684, 7.64], [5.491, 1.182, 6.477], [6.88, 2.768, 16.223], [1.612, 4.496, 11.451], [0.925, 1.429, 13.729], [5.867, 9.817, 10.574], [7.615, 5.301, 8.882], [2.109, 6.927, 8.62], [10.08, 1.79, 8.476], [6.214, 6.777, 10.601], [6.416, 6.373, 9.09], [4.412, 10.348, 8.439], [3.906, 3.559, 7.959], [4.159, 0.345, 6.902], [7.518, 9.466, 12.583], [5.44, 8.078, 12.623], [9.396, 4.462, 7.2], [3.455, 2.781, 12.629], [4.45, 1.462, 10.686], [6.806, 7.455, 6.594], [1.114, 6.364, 7.488], [6.284, 1.548, 8.973], [2.072, 2.208, 9.076], [2.573, 7.153, 5.458], [4.028, 4.717, 9.08], [5.128, 5.672, 8.427], [10.224, 6.193, 10.073], [10.199, 7.784, 9.676], [6.64, 1.864, 7.408], [7.368, 5.939, 6.338], [10.308, 3.641, 9.964], [0.71, 0.603, 12.383], [9.718, 4.887, 12.252], [9.095, 9.12, 12.398], [9.496, 8.738, 6.666], [3.752, 9.564, 6.01], [1.523, 3.654, 6.966], [4.747, 1.853, 12.225], [0.558, 2.245, 9.664], [4.175, 4.256, 10.639], [0.493, 5.216, 5.27], [7.818, 6.702, 12.661], [6.892, 3.44, 7.131], [8.321, 0.761, 16.496], [9.544, 8.254, 8.227], [1.056, 6.641, 5.896], [9.748, 8.312, 13.638], [9.446, 8.527, 10.9], [0.759, 1.439, 11.018], [3.296, 7.754, 7.875], [2.926, 1.389, 6.749], [8.011, 1.134, 7.01], [5.175, 0.375, 12.875], [3.126, 4.239, 11.924], [10.473, 7.84, 5.713], [5.292, 7.533, 5.978], [9.605, 1.288, 6.982], [10.063, 10.273, 6.6], [5.25, 0.505, 9.658], [0.107, 3.94, 6.262], [7.954, 8.522, 6.123], [10.096, 2.412, 5.874], [6.265, 6.731, 12.197], [0.571, 9.918, 15.779], [9.462, 3.137, 15.372], [2.34, 4.604, 21.549], [9.06, 1.103, 22.93], [5.091, 1.3, 19.102], [5.059, 8.109, 21.355], [3.813, 1.105, 22.94], [6.474, 2.855, 21.83], [6.832, 6.348, 15.563], [10.598, 1.466, 15.526], [0.349, 4.619, 15.92], [10.311, 4.607, 21.344], [9.079, 2.914, 19.088], [10.31, 1.106, 21.348], [5.109, 2.858, 23.306], [0.582, 8.167, 17.685], [5.059, 1.109, 21.352], [1.227, 6.355, 21.83], [9.681, 10.611, 12.45], [3.518, 7.061, 14.664], [9.292, 4.924, 17.202], [10.308, 8.106, 21.345], [2.34, 8.107, 21.55], [5.989, 9.757, 19.428], [10.358, 2.858, 23.304], [7.918, 9.856, 23.354], [7.917, 6.351, 23.359], [7.463, 9.591, 17.656], [6.474, 9.855, 21.832], [8.954, 6.385, 19.344], [8.826, 9.864, 19.063], [2.667, 2.856, 23.366], [9.989, 8.012, 19.344], [10.034, 1.239, 19.311], [6.512, 5.284, 17.524], [2.668, 9.856, 23.365], [0.916, 9.921, 19.669], [3.812, 8.105, 22.942], [7.589, 1.105, 21.539], [5.059, 4.613, 21.355], [2.339, 1.105, 21.552], [3.321, 0.732, 18.262], [1.227, 2.855, 21.834], [4.211, 3.128, 18.524], [7.802, 4.502, 15.95], [6.161, 7.772, 17.478], [10.359, 9.852, 23.305], [9.063, 8.102, 22.931], [10.063, 4.716, 19.176], [7.916, 2.853, 23.353], [1.92, 9.815, 17.811], [4.946, 7.876, 19.244], [1.226, 9.854, 21.833], [10.259, 8.119, 15.588], [7.59, 4.605, 21.54], [2.808, 9.28, 14.195], [7.568, 4.27, 13.656], [2.994, 8.532, 16.436], [7.586, 8.103, 21.546], [3.812, 4.605, 22.941], [10.358, 6.353, 23.302], [9.062, 4.603, 22.929], [3.11, 8.493, 18.884], [1.049, 2.738, 19.74], [5.109, 6.356, 23.316], [6.321, 2.809, 19.74], [2.666, 6.356, 23.361], [5.445, 4.644, 19.163], [0.99, 6.454, 19.699], [6.231, 6.407, 19.852], [5.111, 9.858, 23.311], [6.472, 6.353, 21.838], [6.477, 6.545, 16.84], [1.214, 4.67, 17.809], [8.63, 8.394, 16.649], [2.428, 7.57, 12.591], [2.234, 2.703, 17.956], [6.017, 2.837, 12.591], [2.317, 8.902, 12.972], [1.494, 2.909, 15.902], [5.724, 5.243, 12.599], [9.319, 5.706, 14.736], [3.136, 8.312, 15.123], [2.209, 6.683, 17.805], [1.709, 9.818, 12.178], [7.19, 1.546, 16.65], [0.65, 1.12, 17.617], [4.057, 6.025, 18.625], [1.065, 6.501, 15.767], [3.078, 6.672, 13.423], [6.384, 4.095, 12.926], [6.231, 0.841, 17.428]]}, "notes_on_the_results": {"known_limit": "Where our DFT code holds a lanthanide's 4f shell in the core, it uses pslibrary's PAW files with an added f projector. That projector was set by agreement with VASP, so a repeat in VASP isn't wholly independent. "}, "run_times": ["melt and quench of 2 cells with the learned potential PET-MAD, 64 runs (164 atoms): 2,099 to 4,952 s each on 4 vCPUs (AMD EPYC, Intel Xeon).", "r²SCAN relaxation in our DFT code, 128 runs (164 atoms): 104 to 811 s each on 16 vCPUs (AMD EPYC, Intel Xeon).", "HSE06 single point in our DFT code, 4 runs (164 atoms): 453 to 1,046 s each on 16 vCPUs (AMD EPYC, Intel Xeon)."]}